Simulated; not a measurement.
{"formula": "NiSO3·6H2O", "space_group": "R3", "property": "orbital make-up of the electronic states", "method": {"name": "r²SCAN+U+rVV10 (U = 2.4 eV on Ni), with Löwdin's projections of the states", "program": "our DFT code", "known_error": "In our tests on eleven compounds of Cr to Ni, VASP's U, which acts on other orbitals than our DFT code's, gave the d states 1 to 9 points more of the valence edge, in one made the lowest empty state another band's, and moved the d states' centre up by up to 0.4 eV and the anion's p down by up to 0.6 in the five where those were compared, while another choice of orbitals often changes a share by 10 to 60% of itself."}, "notes": ["Our DFT code projects the states on free atoms' orbitals, made orthogonal by Löwdin's method, and our own script averages over energy, so counts and shares are approximate.", "A shell's centre is the mean energy of the middle 80% of its filled states, over all its element's atoms, and its marks are the means around their 10% and 90% points. Its count includes its share of the bonds, so a formally empty shell has one too.", "What a shell has below the lowest energy that is counted, as in the 2s bands of N, O and F, is left out, so its count can be short.", "Energies are from the valence-band top, and states are counted down to −12 eV. A shell may have gaps between its marks, so its centre is a mean and needn't be a level. Weight in a distant band can pull a mark far out, and the centre too.", "The U lowers the filled states of the shell that it acts on and raises the empty ones, so these figures depend on its size.", "The shares of the highest filled and the lowest empty state are means over any states that are degenerate with them. Those within 0.3 eV can differ, since a flatter band nearby can outweigh that state.", "The rest of the states lies in shells that aren't named, such as most elements' outer s, or in no orbital, as between the atoms. Most metals' empty p shells aren't projected on, so their neighbours' counts and shares take in part of that weight.", "The remaining notes are on the crystal's structure and ground state.", "In our tests on oxides of divalent Mn or Ni, the gap in r²SCAN with a U was mostly too narrow, by up to 1.8 eV.", "r²SCAN+U+rVV10 can choose the wrong magnetic order, or give one to a crystal that really has none."], "caution": "The crystal's structure or ground state is in some doubt; see the notes after the results.", "values": {"filled_shells": {"Ni 3d": {"electrons_per_atom": 8.2, "centre_eV": -2.39, "lower_mark_eV": -5.4, "upper_mark_eV": -1.1}, "H 1s": {"electrons_per_atom": 0.4, "centre_eV": -7.48, "lower_mark_eV": -8.6, "upper_mark_eV": -4.3}, "S 3p": {"electrons_per_atom": 2.1, "centre_eV": -4.73, "lower_mark_eV": -7.5, "upper_mark_eV": -0.1}, "O 2p": {"electrons_per_atom": 5.0, "centre_eV": -4.1, "lower_mark_eV": -8.0, "upper_mark_eV": -1.2}}, "shares_within_0.3_eV_of_the_valence_band_top_percent": {"O 2p": 58, "S 3p": 21, "H 1s": 3, "Ni 3d": 1, "the rest": 17}, "shares_within_0.3_eV_of_the_conduction_band_bottom_percent": {"Ni 3d": 86, "O 2p": 8, "H 1s": 1, "the rest": 4}, "shares_of_the_highest_filled_state_percent": {"O 2p": 58, "S 3p": 22, "H 1s": 2, "the rest": 17}, "shares_of_the_lowest_empty_state_percent": {"Ni 3d": 85, "O 2p": 8, "H 1s": 2, "the rest": 5}, "other_spins_edge_below_the_valence_band_top_eV": 0.01, "other_spins_edge_above_the_conduction_band_bottom_eV": 0.91, "top_and_bottom_have_opposite_spins": false}, "structure": {"cell": {"a": 8.67, "c": 9.063}, "sites": [["Ni", "3a", 0, 0, 0.0043], ["H", "9b", 0.0152, 0.5972, 0.7837], ["H", "9b", 0.0262, 0.8435, 0.2471], ["H", "9b", 0.0399, 0.4832, 0.5073], ["H", "9b", 0.134, 0.3665, 0.5042], ["S", "3a", 0, 0, 0.4996], ["O", "9b", 0.0008, 0.2023, 0.8882], ["O", "9b", 0.0525, 0.8715, 0.4276], ["O", "9b", 0.1431, 0.6701, 0.8088]], "relaxed_in": "r²SCAN+U+rVV10 (U = 2.4 eV on Ni)", "starting_structure": "a calculated one from the Open Quantum Materials Database"}, "ground_state": {"method": "r²SCAN+U+rVV10", "program": "our DFT code", "energy_above_hull_meV_per_atom": 28, "magnetic_order": "ferromagnetic", "kind_of_order_is_decided_in_this_method": false}, "notes_on_the_results": {"notes": ["The remaining notes are on the crystal's structure and ground state.", "The magnetic order is undecided, since the lowest states are too close to rank with confidence."]}, "run_times": {"this_property": ["Our DFT code, r²SCAN+U+rVV10 single point with density of states (23 atoms, 5×5×5 k-mesh, 10×10×10 k-mesh for the density of states, spin-polarised): 61 s on 16 vCPUs (AMD EPYC)."]}}